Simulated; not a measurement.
{"material": "A free film of rock salt (Fm-3m) MgO with (100) faces, 7 layers of cations thick, in a 3×3 cell, at its crystal's own lattice, bare, doped with 1 × (1 Zn for Mg) in the cell", "series": ["A free film of rock salt (Fm-3m) MgO with (100) faces, 7 layers of cations thick, in a 3×3 cell, at its crystal's own lattice, bare, doped with 1 × (a dopant's neutral group) in the cell. What changes is the dopant."], "method": "Plane-wave PAW DFT in VASP 6.6.1, with static nuclei and a 600 eV cutoff, on a neutral periodic film of Mg62ZnO63 with 14 Å of vacuum and a dipole correction. It was cut from the crystal's r²SCAN+rVV10 structure (indexed on a cell of 4.187, 4.187 and 4.187 Å at 90.0°, 90.0° and 90.0°), with a face of 8.882 × 8.882 Å at 90.0°. Energies are on a 1×2 k-mesh that is shifted off Γ. Levels are on a 2×2 one with Γ, which can miss a band's edge, and so are HSE06's energies, as differences from r²SCAN+rVV10's. One-shot HSE06 is HSE06's energy and levels on r²SCAN+rVV10's orbitals, without self-consistency. There is no vibrational energy, substrate or electrode. The cell has 63 cation sites, 9 in each layer, so the dopants aren't dilute. At each depth the learned potential PET-MAD, with an electrostatic term of ours, searched their sites and surroundings, from the undoped film's r²SCAN+rVV10 structure. The dopants stay in the named layers of cations, or for an anion beside them, and anything that only balances their charge may lie about a layer further. The middle is only 3 layers under a face's, so it isn't the bulk. r²SCAN+rVV10 relaxed the lowest few, with every atom free and steps from PET-MAD, and the other functionals' values are single points on the lowest that keeps the phase, or failing that the lowest. For the solution energy the undoped film takes up 1 cation of wurtzite ZnO and gives off 1 cation of rock-salt MgO. By our own mark, a doped film keeps its phase if the bonds of the half of its cations that lie furthest from the dopants are, as vectors, within 0.16 Å of the undoped film's on average.", "known_errors": ["r²SCAN+rVV10's segregation energies, against 4 estimated from annealed surfaces (Y in ZrO2 and Al2O3, Ca in MgO and Mg in Al2O3): 143% off on average (our mark is 50%), and 3 are too large in size; 4 of 4 have the right sign. This missed our marks. Their trends across dopants, and the solution energies, are unchecked.", "The crystals' ionisation energies in HSE06, one-shot or self-consistent, against 9 from photoemission on oxides and GaN: 7% off on average (our mark is 10%), and 3 are too large in size; the changes between them are 71% off (mark 50%), and 24 of 27 go the right way. This missed our marks.", "A search with twice the effort, from another seed, found a lower form, by over 0.05 eV a cell, in 3 of 35 of the dopants' depths that keep their phase. The largest gain was 1.05 eV a cell, or 70% of their mean solution energy.", "In PBEsol, Quantum ESPRESSO's energies for each area differ from VASP's by 1.1% on average, in 82 of our bare films.", "On average over the 12 of our bare MgO films that had both, one-shot HSE06 differs from self-consistent HSE06 by 0.3% in the energy for each area, +0.18 eV (+3.1%) in the ionisation energy and +0.05 eV (+1.3%) in the gap.", "A dopant's own empty level may be further off. One-shot gaps are wider than self-consistent ones by 10% in TiO2, 32% in CeO2, and within 5% of them in our other compounds that had both.", "A doped film often has several nearly tied forms, and which is lowest can change the vacuum's step by 1 eV, or as much as its whole size."], "thickness_at_the_crystal's_density_nm": 1.47, "segregation_energy_eV_per_Zn": {"about": "The film's energy with the dopants there, over that with them in its middle.", "in the top layer": {"r²SCAN+rVV10": -0.156, "r²SCAN": -0.185, "PBEsol": -0.171, "LDA": -0.159, "one-shot HSE06": -0.211, "methods_agree_on_the_sign": "yes"}, "in the second layer": {"r²SCAN+rVV10": -0.043, "r²SCAN": -0.047, "PBEsol": -0.042, "LDA": -0.05, "one-shot HSE06": -0.041, "methods_agree_on_the_sign": "yes"}}, "about_the_edges": "Against the vacuum beside each face. The film's own edges are its last filled and first empty levels, wherever in the film they lie.", "the_undoped_film's_own_edges_eV": {"r²SCAN+rVV10": {"top": {"ionisation_energy": 5.47, "electron_affinity": 1.21}, "bottom": {"ionisation_energy": 5.47, "electron_affinity": 1.21}, "gap": 4.26}, "one-shot HSE06": {"top": {"ionisation_energy": 6.25, "electron_affinity": 1.16}, "bottom": {"ionisation_energy": 6.25, "electron_affinity": 1.16}, "gap": 5.09}}, "about_the_sites": "Coordinations are Hoppe's effective ones, with their weighted bond lengths, and charges are Bader's.", "with_the_dopants": {"in the top layer": {"search": "PET-MAD relaxed 178 starts, of which 0 left the phase, and r²SCAN+rVV10 relaxed 1. Of PET-MAD's starts, 4 came from the forms that like dopants or hosts take.", "r²SCAN+rVV10_change_in_the_bonds_far_from_them_A": 0.0, "that_change_in_each_layer_from_the_top_A": [0.01, 0.01, 0.0, 0.0, 0.0, 0.0, 0.0], "solution_energy_eV_per_Zn": {"r²SCAN+rVV10": -0.025, "r²SCAN": -0.002, "PBEsol": 0.018, "LDA": -0.02, "one-shot HSE06": 0.021, "methods_agree_on_the_sign": "too close to tell"}, "change_from_the_undoped_film_in_the_top's_vacuum_over_the_bottom's_eV": {"r²SCAN+rVV10": 0.07, "r²SCAN": 0.07, "PBEsol": 0.08, "LDA": 0.08}, "the_film's_own_edges_eV": {"r²SCAN+rVV10": {"top": {"ionisation_energy": 5.12, "electron_affinity": 1.34}, "bottom": {"ionisation_energy": 5.05, "electron_affinity": 1.27}, "gap": 3.78}, "one-shot HSE06": {"top": {"ionisation_energy": 6.05, "electron_affinity": 1.26}, "bottom": {"ionisation_energy": 5.98, "electron_affinity": 1.19}, "gap": 4.79}}, "r²SCAN+rVV10_sites": [{"what": "Zn", "depth_under_the_top_layer_A": -0.01, "coordination": 5.0, "bond_A": 2.111, "bader_charge_e": 1.26}]}, "in the second layer": {"search": "PET-MAD relaxed 178 starts, of which 0 left the phase, and r²SCAN+rVV10 relaxed 1. Of PET-MAD's starts, 4 came from the forms that like dopants or hosts take.", "r²SCAN+rVV10_change_in_the_bonds_far_from_them_A": 0.0, "that_change_in_each_layer_from_the_top_A": [0.01, 0.01, 0.01, 0.0, 0.0, 0.0, 0.0], "solution_energy_eV_per_Zn": {"r²SCAN+rVV10": 0.089, "r²SCAN": 0.136, "PBEsol": 0.146, "LDA": 0.089, "one-shot HSE06": 0.19, "methods_agree_on_the_sign": "yes"}, "change_from_the_undoped_film_in_the_top's_vacuum_over_the_bottom's_eV": {"r²SCAN+rVV10": 0.01, "r²SCAN": 0.01, "PBEsol": 0.01, "LDA": 0.01}, "the_film's_own_edges_eV": {"r²SCAN+rVV10": {"top": {"ionisation_energy": 5.33, "electron_affinity": 1.24}, "bottom": {"ionisation_energy": 5.32, "electron_affinity": 1.23}, "gap": 4.1}, "one-shot HSE06": {"top": {"ionisation_energy": 6.27, "electron_affinity": 1.18}, "bottom": {"ionisation_energy": 6.26, "electron_affinity": 1.17}, "gap": 5.09}}, "r²SCAN+rVV10_sites": [{"what": "Zn", "depth_under_the_top_layer_A": 2.06, "coordination": 6.0, "bond_A": 2.128, "bader_charge_e": 1.27}]}, "in the middle": {"search": "PET-MAD relaxed 178 starts, of which 0 left the phase, and r²SCAN+rVV10 relaxed 1. Of PET-MAD's starts, 4 came from the forms that like dopants or hosts take.", "r²SCAN+rVV10_change_in_the_bonds_far_from_them_A": 0.0, "that_change_in_each_layer_from_the_top_A": [0.0, 0.0, 0.01, 0.01, 0.01, 0.0, 0.0], "solution_energy_eV_per_Zn": {"r²SCAN+rVV10": 0.131, "r²SCAN": 0.183, "PBEsol": 0.188, "LDA": 0.139, "one-shot HSE06": 0.232, "methods_agree_on_the_sign": "yes"}, "change_from_the_undoped_film_in_the_top's_vacuum_over_the_bottom's_eV": {"r²SCAN+rVV10": 0.0, "r²SCAN": 0.0, "PBEsol": 0.0, "LDA": 0.0}, "the_film's_own_edges_eV": {"r²SCAN+rVV10": {"top": {"ionisation_energy": 5.33, "electron_affinity": 1.21}, "bottom": {"ionisation_energy": 5.32, "electron_affinity": 1.21}, "gap": 4.11}, "one-shot HSE06": {"top": {"ionisation_energy": 6.27, "electron_affinity": 1.16}, "bottom": {"ionisation_energy": 6.26, "electron_affinity": 1.16}, "gap": 5.1}}, "r²SCAN+rVV10_sites": [{"what": "Zn", "depth_under_the_top_layer_A": 6.27, "coordination": 6.0, "bond_A": 2.122, "bader_charge_e": 1.28}]}}, "r²SCAN+rVV10_structure_with_the_dopants_in_the_top_layer": {"cell_A": [[8.882, 0.0, 0.0], [0.0, 8.882, 0.0], [0.0, 0.0, 26.6]], "fractional_positions": {"O": "0.3333 0.6660 0.7371; 0.6665 0.9992 0.7371; 0.0001 0.9992 0.7371; 0.3333 0.3323 0.7371; 0.6654 0.6670 0.7371; 0.6655 0.3313 0.7371; 0.0011 0.3313 0.7371; 0.0012 0.6670 0.7371; 0.3333 0.9991 0.7370; 0.8333 0.1660 0.6574; 0.8333 0.8322 0.6574; 0.5002 0.4991 0.6574; 0.1664 0.4991 0.6574; 0.5000 0.8325 0.6573; 0.1667 0.8325 0.6573; 0.1667 0.1658 0.6573; 0.5000 0.1658 0.6573; 0.8333 0.4991 0.6560; 0.6667 0.9991 0.5787; 0.9999 0.9991 0.5787; 0.3333 0.6657 0.5787; 0.3333 0.3325 0.5787; 0.3333 0.9991 0.5787; 0.6665 0.6659 0.5786; 0.6665 0.3323 0.5786; 0.0001 0.6659 0.5786; 0.0001 0.3323 0.5786; 0.4999 0.8325 0.5000; 0.1667 0.8325 0.5000; 0.4999 0.1657 0.5000; 0.1667 0.1657 0.5000; 0.5000 0.4991 0.4999; 0.8333 0.8325 0.4999; 0.8333 0.1658 0.4999; 0.1667 0.4991 0.4999; 0.8333 0.4991 0.4999; 0.3333 0.3324 0.4212; 0.3333 0.6658 0.4212; 0.6666 0.9991 0.4212; 0.0000 0.9991 0.4212; 0.6666 0.6658 0.4212; 0.0000 0.6658 0.4212; 0.6666 0.3324 0.4212; 0.0000 0.3324 0.4212; 0.3333 0.9991 0.4212; 0.5000 0.4991 0.3426; 0.8333 0.4991 0.3426; 0.8333 0.8324 0.3426; 0.8333 0.1657 0.3426; 0.1667 0.4991 0.3426; 0.5000 0.8324 0.3426; 0.5000 0.1657 0.3426; 0.1667 0.8324 0.3426; 0.1667 0.1657 0.3426; 0.6666 0.3324 0.2629; 0.6666 0.6658 0.2629; 0.0000 0.3324 0.2629; 0.0000 0.6658 0.2629; 0.3333 0.6658 0.2629; 0.6666 0.9991 0.2629; 0.0000 0.9991 0.2629; 0.3333 0.3324 0.2629; 0.3333 0.9991 0.2629", "Zn": "0.8333 0.4992 0.7358", "Mg": "0.8333 0.8320 0.7356; 0.5005 0.4992 0.7356; 0.1662 0.4992 0.7356; 0.8333 0.1663 0.7356; 0.4994 0.8331 0.7354; 0.1673 0.8331 0.7354; 0.4994 0.1652 0.7354; 0.1673 0.1652 0.7354; 0.6668 0.9991 0.6576; 0.9999 0.9991 0.6576; 0.3333 0.6657 0.6576; 0.3333 0.3326 0.6576; 0.6670 0.6655 0.6576; 0.6670 0.3328 0.6576; 0.9997 0.6655 0.6576; 0.9997 0.3328 0.6576; 0.3333 0.9991 0.6574; 0.5000 0.8324 0.5786; 0.1666 0.8324 0.5786; 0.5000 0.1658 0.5786; 0.8333 0.1659 0.5786; 0.1666 0.1658 0.5786; 0.5000 0.4991 0.5786; 0.8333 0.8324 0.5786; 0.1666 0.4991 0.5786; 0.8333 0.4991 0.5782; 0.3333 0.3325 0.5000; 0.3333 0.6658 0.5000; 0.6667 0.9991 0.5000; 0.0000 0.9991 0.5000; 0.3333 0.9991 0.5000; 0.6666 0.6659 0.4999; 0.0001 0.6659 0.4999; 0.6666 0.3324 0.4999; 0.0001 0.3324 0.4999; 0.1667 0.4991 0.4213; 0.5000 0.4991 0.4213; 0.8333 0.8325 0.4213; 0.1667 0.8325 0.4213; 0.5000 0.8325 0.4213; 0.8333 0.1657 0.4213; 0.1667 0.1657 0.4213; 0.5000 0.1657 0.4213; 0.8333 0.4991 0.4213; 0.0000 0.9991 0.3424; 0.3333 0.3324 0.3424; 0.3333 0.6657 0.3424; 0.6666 0.6657 0.3424; 0.0000 0.3324 0.3424; 0.0000 0.6657 0.3424; 0.6666 0.9991 0.3424; 0.6666 0.3324 0.3424; 0.3333 0.9991 0.3424; 0.8333 0.8324 0.2645; 0.8333 0.1658 0.2645; 0.8333 0.4991 0.2645; 0.1666 0.4991 0.2645; 0.5000 0.4991 0.2645; 0.1666 0.8324 0.2645; 0.1666 0.1658 0.2645; 0.5000 0.8324 0.2645; 0.5000 0.1658 0.2645"}}, "run_times": ["a crystal's r²SCAN+rVV10 relaxation in VASP, with steps from PET-MAD, 2 runs (2 to 4 atoms): 89 to 268 s each on 8 vCPUs (AMD EPYC).", "a search of the faces with the learned potential PET-MAD, 4 runs (14 to 126 atoms): 60 to 1,015 s each on 16 vCPUs (AMD EPYC, Intel Xeon).", "a film's r²SCAN+rVV10 relaxation in VASP, with steps from PET-MAD (14 atoms): 267 s on 8 vCPUs (AMD EPYC).", "a film's r²SCAN+rVV10 relaxation in VASP, with steps from PET-MAD, 4 runs (126 atoms): 975 to 1,205 s each on 32 vCPUs (AMD EPYC, Intel Xeon).", "a search of the dopants' sites with the learned potential PET-MAD, 6 runs (126 atoms): 115 to 153 s each on 32 vCPUs (AMD EPYC, Intel Xeon).", "a search of the dopants' sites with the learned potential PET-MAD, 3 runs (126 atoms): 46 to 68 s each on 8 vCPUs (AMD EPYC).", "a film's single points in VASP, in r²SCAN+rVV10, r²SCAN, PBEsol and the LDA, with Bader's charges by critic2, 4 runs (126 atoms): 1,380 to 1,646 s each on 32 vCPUs (AMD EPYC, Intel Xeon).", "a film's one-shot HSE06 single point in VASP, after one in r²SCAN+rVV10, 4 runs (126 atoms): 1,161 to 2,002 s each on 32 vCPUs (AMD EPYC, Intel Xeon).", "a crystal's single points in VASP, in r²SCAN+rVV10, r²SCAN, PBEsol and the LDA, with Bader's charges by critic2 (18 atoms): 185 s on 16 vCPUs (AMD EPYC).", "a crystal's one-shot HSE06 single point in VASP, after one in r²SCAN+rVV10 (18 atoms): 142 s on 16 vCPUs (AMD EPYC).", "a crystal's single points in VASP, in r²SCAN+rVV10, r²SCAN, PBEsol and the LDA, with Bader's charges by critic2, 2 runs (2 to 4 atoms): 153 to 211 s each on 8 vCPUs (AMD EPYC).", "a crystal's one-shot HSE06 single point in VASP, after one in r²SCAN+rVV10, 2 runs (2 to 4 atoms): 71 to 171 s each on 8 vCPUs (AMD EPYC)."]}